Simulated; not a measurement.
{"formula": "CaPtIn", "space_group": "Pnma", "property": "shifts of the vibrations at Γ with pressure", "method": {"name": "harmonic modes at Γ, from force constants by perturbation theory in r²SCAN, in cells with 2% less and more volume, with the shape and atoms relaxed", "program": "The DFT code, with our own scripts for the modes and their slopes", "known_error": "In our only test on a metal, Sb, the slope was nearly twice the measured one, while in 14 insulators without moments, half of 62 measured slopes, all under 10 cm⁻¹ per GPa, were met within 0.4."}, "notes": ["A Grüneisen parameter is −d ln ν/d ln V, and a slope is that times the frequency over the bulk modulus, both at zero pressure and 0 K.", "In our tests, two codes' Grüneisen parameters differed by up to 0.15 for lines above 170 cm⁻¹, and mostly by up to 0.4 for those from 90 to 150, and none under 90 was compared. For a line near 90 cm⁻¹ that pressure softens fast, they were −5.9 and −4.4.", "In our tests on 20 non-magnetic metals in r²SCAN, 1.5 times the k-points along each axis changed the highest line's Grüneisen parameter by 3% or less in 18, and by 10 and 14% in the other two.", "The k-points can move a metal's low modes far: in our tests a denser mesh raised one by half in one metal, and made a large imaginary one real in another.", "The values leave out spin–orbit coupling."], "caution": "Some of these results are doubtful; see the notes after them.", "structure": {"cell": {"a": 7.289, "b": 4.398, "c": 8.379}, "sites": [["Ca", "4c", 0.0305, 0.25, 0.1773], ["Pt", "4c", 0.2688, 0.25, 0.8768], ["In", "4c", 0.1484, 0.25, 0.565]], "relaxed_in": "r²SCAN", "starting_structure": "a measured one from the Crystallography Open Database"}, "values": {"highest_mode_slope_cm-1_per_GPa": 4.5, "highest_mode_gruneisen_parameter": 1.81, "least_gruneisen_parameter_of_modes_from_50_cm-1": 0.8, "modes": [{"frequency_cm-1": 54, "symmetry": "Ag", "allowed_in": "Raman", "gruneisen_parameter": 0.9, "slope_cm-1_per_GPa": 0.6, "kinetic_energy_and_motion": "Pt 76%, In 22%"}, {"frequency_cm-1": 62, "symmetry": "B1u", "allowed_in": "infrared", "gruneisen_parameter": 0.8, "slope_cm-1_per_GPa": 0.6, "kinetic_energy_and_motion": "Pt 73%, In 24%"}, {"frequency_cm-1": 64, "symmetry": "Au", "allowed_in": "neither Raman nor infrared", "gruneisen_parameter": 1.4, "slope_cm-1_per_GPa": 1.1, "kinetic_energy_and_motion": "Pt 76%, In 24%"}, {"frequency_cm-1": 65, "symmetry": "B3g", "allowed_in": "Raman", "gruneisen_parameter": 2.1, "slope_cm-1_per_GPa": 1.7, "kinetic_energy_and_motion": "Pt 80%, In 20%"}, {"frequency_cm-1": 69, "symmetry": "Ag", "allowed_in": "Raman", "gruneisen_parameter": 1.3, "slope_cm-1_per_GPa": 1.1, "kinetic_energy_and_motion": "Pt 79%, In 17%"}, {"frequency_cm-1": 73, "symmetry": "B1g", "allowed_in": "Raman", "gruneisen_parameter": 1.6, "slope_cm-1_per_GPa": 1.4, "kinetic_energy_and_motion": "Pt 84%, In 16%"}, {"frequency_cm-1": 88, "symmetry": "B2g", "allowed_in": "Raman", "gruneisen_parameter": 1.1, "slope_cm-1_per_GPa": 1.2, "kinetic_energy_and_motion": "Pt 93%"}, {"frequency_cm-1": 92, "symmetry": "B3u", "allowed_in": "infrared", "gruneisen_parameter": 1.2, "slope_cm-1_per_GPa": 1.4, "kinetic_energy_and_motion": "Pt 80%, In 16%"}, {"frequency_cm-1": 102, "symmetry": "B2g", "allowed_in": "Raman", "gruneisen_parameter": 2.0, "slope_cm-1_per_GPa": 2.6, "kinetic_energy_and_motion": "Pt 88%"}, {"frequency_cm-1": 110, "symmetry": "B1u", "allowed_in": "infrared", "gruneisen_parameter": 1.9, "slope_cm-1_per_GPa": 2.6, "kinetic_energy_and_motion": "In 73%, Pt 22%"}, {"frequency_cm-1": 111, "symmetry": "B3u", "allowed_in": "infrared", "gruneisen_parameter": 2.4, "slope_cm-1_per_GPa": 3.2, "kinetic_energy_and_motion": "In 56%, Ca 31%"}, {"frequency_cm-1": 113, "symmetry": "Ag", "allowed_in": "Raman", "gruneisen_parameter": 1.9, "slope_cm-1_per_GPa": 2.6, "kinetic_energy_and_motion": "In 72%, Pt 15%"}, {"frequency_cm-1": 120, "symmetry": "B1g", "allowed_in": "Raman", "gruneisen_parameter": 1.9, "slope_cm-1_per_GPa": 2.8, "kinetic_energy_and_motion": "In 58%, Ca 29%"}, {"frequency_cm-1": 121, "symmetry": "B2u", "allowed_in": "infrared", "gruneisen_parameter": 2.3, "slope_cm-1_per_GPa": 3.4, "kinetic_energy_and_motion": "In 45%, Pt 44%"}, {"frequency_cm-1": 121, "symmetry": "B3u", "allowed_in": "infrared", "gruneisen_parameter": 2.6, "slope_cm-1_per_GPa": 3.9, "kinetic_energy_and_motion": "Pt 48%, In 34%, Ca 18%"}, {"frequency_cm-1": 122, "symmetry": "B2g", "allowed_in": "Raman", "gruneisen_parameter": 2.2, "slope_cm-1_per_GPa": 3.3, "kinetic_energy_and_motion": "In 73%"}, {"frequency_cm-1": 126, "symmetry": "Au", "allowed_in": "neither Raman nor infrared", "gruneisen_parameter": 1.9, "slope_cm-1_per_GPa": 3.0, "kinetic_energy_and_motion": "In 74%, Pt 23%"}, {"frequency_cm-1": 128, "symmetry": "B2g", "allowed_in": "Raman", "gruneisen_parameter": 2.0, "slope_cm-1_per_GPa": 3.1, "kinetic_energy_and_motion": "In 90%"}, {"frequency_cm-1": 129, "symmetry": "B1u", "allowed_in": "infrared", "gruneisen_parameter": 2.5, "slope_cm-1_per_GPa": 3.9, "kinetic_energy_and_motion": "Pt 41%, Ca 39%, In 20%"}, {"frequency_cm-1": 139, "symmetry": "B3g", "allowed_in": "Raman", "gruneisen_parameter": 1.9, "slope_cm-1_per_GPa": 3.3, "kinetic_energy_and_motion": "In 79%, Pt 20%"}, {"frequency_cm-1": 146, "symmetry": "Au", "allowed_in": "neither Raman nor infrared", "gruneisen_parameter": 2.2, "slope_cm-1_per_GPa": 3.9, "kinetic_energy_and_motion": "Ca 97%"}, {"frequency_cm-1": 146, "symmetry": "Ag", "allowed_in": "Raman", "gruneisen_parameter": 2.4, "slope_cm-1_per_GPa": 4.4, "kinetic_energy_and_motion": "Ca 79%"}, {"frequency_cm-1": 152, "symmetry": "Ag", "allowed_in": "Raman", "gruneisen_parameter": 2.3, "slope_cm-1_per_GPa": 4.3, "kinetic_energy_and_motion": "In 62%, Pt 21%, Ca 17%"}, {"frequency_cm-1": 154, "symmetry": "B3u", "allowed_in": "infrared", "gruneisen_parameter": 2.2, "slope_cm-1_per_GPa": 4.1, "kinetic_energy_and_motion": "Ca 70%, In 28%"}, {"frequency_cm-1": 159, "symmetry": "B2u", "allowed_in": "infrared", "gruneisen_parameter": 2.0, "slope_cm-1_per_GPa": 4.0, "kinetic_energy_and_motion": "Ca 77%, In 23%"}, {"frequency_cm-1": 171, "symmetry": "B3g", "allowed_in": "Raman", "gruneisen_parameter": 1.77, "slope_cm-1_per_GPa": 3.8, "kinetic_energy_and_motion": "Ca 99%"}, {"frequency_cm-1": 174, "symmetry": "B1u", "allowed_in": "infrared", "gruneisen_parameter": 1.79, "slope_cm-1_per_GPa": 3.9, "kinetic_energy_and_motion": "Ca 49%, In 44%"}, {"frequency_cm-1": 177, "symmetry": "B1g", "allowed_in": "Raman", "gruneisen_parameter": 1.93, "slope_cm-1_per_GPa": 4.2, "kinetic_energy_and_motion": "Ca 71%, In 25%"}, {"frequency_cm-1": 177, "symmetry": "B3u", "allowed_in": "infrared", "gruneisen_parameter": 1.64, "slope_cm-1_per_GPa": 3.6, "kinetic_energy_and_motion": "Ca 66%, In 32%"}, {"frequency_cm-1": 189, "symmetry": "B2g", "allowed_in": "Raman", "gruneisen_parameter": 1.53, "slope_cm-1_per_GPa": 3.6, "kinetic_energy_and_motion": "Ca 96%"}, {"frequency_cm-1": 191, "symmetry": "Ag", "allowed_in": "Raman", "gruneisen_parameter": 1.47, "slope_cm-1_per_GPa": 3.5, "kinetic_energy_and_motion": "Ca 85%"}, {"frequency_cm-1": 191, "symmetry": "B1u", "allowed_in": "infrared", "gruneisen_parameter": 2.15, "slope_cm-1_per_GPa": 5.1, "kinetic_energy_and_motion": "Ca 94%"}, {"frequency_cm-1": 199, "symmetry": "B2g", "allowed_in": "Raman", "gruneisen_parameter": 1.81, "slope_cm-1_per_GPa": 4.5, "kinetic_energy_and_motion": "Ca 85%"}], "bulk_modulus_GPa": 81, "percent_change_of_axes_for_1_percent_of_volume": {"a": 0.45, "b": 0.35, "c": 0.21}}, "ground_state": {"method": "r²SCAN", "program": "dft", "energy_above_hull_meV_per_atom": 0, "magnetic_order": "none"}, "notes_on_the_results": {"notes": ["If it's really a metal, free electrons largely hide the infrared lines.", "A separate calculation of its harmonic spectrum, by frozen waves, found no imaginary mode at its own wavevectors."]}, "run_times": {"this_property": ["r²SCAN relaxation in a fixed cell, 8 runs (12 atoms, 320 k-points): from 14 s (1 step) to 30 s (3 steps) on 16 vCPUs, summing to 3.0 min.", "r²SCAN DFPT Γ-point phonons with their ground state, 3 runs (12 atoms, 320 k-points): 15 to 21 min each on 16 vCPUs (AMD EPYC), summing to 54 min.", "Together these used 15 vCPU-hours."]}}